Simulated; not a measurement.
{"formula": "MgCd2MnTe4", "space_group": "Pmm2", "property": "magnetic ordering temperature, exchange couplings and magnons", "method": {"name": "r²SCAN linear response, with a classical Monte Carlo", "program": "The DFT code and UppASD 6.0.2"}, "notes": ["The spins are turned slightly, with all the electrons free to relax, and the energy is mapped on E = −Σ J e·e over pairs of unit vectors, so a positive J favours parallel spins.", "The magnons are from linear spin-wave theory without anisotropy.", "The Curie–Weiss temperature is much rougher than an ordering temperature, and can have the wrong sign where couplings compete.", "A coupling's neighbours are the number of such pairs that an atom of its first site has, on average.", "With the same couplings, quantum spins S would have mean-field and Curie–Weiss temperatures (S + 1)/S times as large as these classical ones.", "The values leave out spin–orbit coupling.", "The remaining notes are on the crystal's structure and ground state.", "Without a U, the gap in r²SCAN+rVV10 of a compound with moments on an open d shell can be several times too narrow.", "With spin–orbit coupling a gap in r²SCAN+rVV10 is usually too narrow, so it needn't be nearer the real one than the gap without.", "r²SCAN+rVV10 can choose the wrong magnetic order, or give one to a crystal that really has none."], "values": {"neel_temperature_K": 39, "mean_field_temperature_K": 101, "curie_weiss_temperature_K": -105, "model_keeps_the_order": true, "magnon_bandwidth_meV": 11, "fastest_magnon_speed_km_per_s": 7.3, "slowest_magnon_speed_km_per_s": 2.5, "mean_spins_with_what_they_induce_μB": {"Mn": 4.95}, "chief_couplings": [{"pair": "Mn–Mn", "distance_Å": 4.56, "neighbours": 2, "spins": "opposed", "J_meV": -12.0}, {"pair": "Mn–Mn", "distance_Å": 7.87, "neighbours": 4, "spins": "opposed", "J_meV": -0.49}, {"pair": "Mn–Mn", "distance_Å": 9.12, "neighbours": 2, "spins": "opposed", "J_meV": -0.5}, {"pair": "Mn–Mn", "distance_Å": 9.12, "neighbours": 2, "spins": "parallel", "J_meV": -0.1}]}, "structure": {"cell": {"a": 4.556, "b": 9.121, "c": 6.42}, "sites": [["Mg", "1a", 0, 0, 0], ["Cd", "2h", 0.5, 0.253, 0.4998], ["Mn", "1b", 0, 0.5, 0.9986], ["Te", "1c", 0.5, 0, 0.7526], ["Te", "1d", 0.5, 0.5, 0.7651], ["Te", "2g", 0, 0.2546, 0.2403]], "relaxed_in": "r²SCAN+rVV10", "starting_structure": "a calculated one, made by putting other elements into a structure from the Materials Project or the Crystallography Open Database and relaxing it with the learned potential PET-OMat"}, "ground_state": {"method": "r²SCAN+rVV10", "program": "dft", "energy_above_hull_meV_per_atom": 11, "magnetic_order": "antiferromagnetic"}, "notes_on_the_results": {"notes": ["In this calculation it is an insulator.", "All of one atom's couplings add up to: Mn +26.2 meV. In such a sum each counts as positive where it favours this order. The model fades them out between 7 and 14 Å, and each sum is of the faded ones, though the chief couplings are given whole. In the model, parallel spins lie 27 meV per spin above this order, with the structure held.", "In the model this order is stable against every small turn, so no spiral, canting or other order lies lower.", "The response is on a k-mesh of 48 points, with a smearing of 0.05 eV.", "For Cr, Mn, Fe and Ni, r²SCAN's couplings are usually too strong (judging by Alaei et al., arXiv:2504.15764). Classical spins order too low, which partly hides that in the temperature."]}, "run_times": {"this_property": ["r²SCAN single point (16 atoms, 45 k-points, spin-polarised, light settings): 17 s on 4 vCPUs (AMD EPYC).", "r²SCAN single point with exchange couplings (16 atoms, 48 k-points, spin-polarised): 3.4 min on 16 vCPUs (Intel Xeon).", "UppASD, classical Heisenberg Monte Carlo temperature scan with the model's ground state and spin waves (2 spins and 44 couplings per cell, supercells of some thousands of spins): 72 s on 2 vCPUs (AMD EPYC).", "Together these used 58 vCPU-minutes."]}}